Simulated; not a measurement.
{"material": "amorphous SiO₂/largely crystalline HfO₂ with an oxide layer of 75% Al and 25% Zr", "family": "dipole layers between amorphous silica and largely crystalline hafnia", "design": {"dopant": "Al", "codopant": "Zr", "share": 25}, "added_cations_1e14_per_cm2": {"Al": 5.44, "Zr": 1.81}, "method": "Learned potentials made this structure. NEP89 quenched the two films, and PET-MAD relaxed them, and then, with every mass set to 25 u, melted the middle of the stack at 5000 K, held it at 3200 K for 4.5 ps, cooled it to 1400 K in 9 ps and then to 100 K, and relaxed it. r²SCAN at 500 eV (PAW, Γ point, dipole correction) then relaxed it for up to 12 steps, towards 0.12 eV/Å. Atoms tagged 0 stayed where the potentials put them, and those tagged 2 moved as one body. The undoped stacks' and crystalline oxides' values were calculated beforehand in the DFT code, with the same PAW files. A threshold shift is the vacuum step of a blank, which is the same stack with a layer of HfO₂, less this stack's.", "check_against_measurements": "This method missed its check: for six elements, differences between mean shifts were 0.32 V off, where 0.25 was allowed and predicting no change gives 0.44. That supports a large change's direction, and not its size. The other quantities are unchecked. Measured with Al alone, in other stacks: +40 mV for each 10¹⁴/cm² (Suarez-Segovia et al., IEEE Electron Device Letters), and +0.12 V for 0.56 nm of its oxide (Zheng et al., IEEE Transactions on Electron Devices, 2022). No measured shift was compared for Zr.", "limits": "There is no silicon channel, gate metal or fixed charge, and the layer was put at the interface by hand. The potentials have no explicit long-range electrostatics. PET-MAD's energies favour large dipoles more than r²SCAN's do, so it probably exaggerates differences between layers. The slab's free faces can set its gap. The melt's height is fixed by an assumed volume for each oxide, which the added thickness mostly repeats.", "note": "This is one small glass. Its step scatters from glass to glass by 0.6 to 1.2 V, depending on the layer, so only the mean of many is a prediction. A state's shares are as the DFT code divides it among the atoms, and another division would give other shares.", "zero_of_the_shifts": "The blank only adds HfO₂ to HfO₂, which should shift nothing, yet its vacuum step lies 0.26 ± 0.05 V from that of the stack with no layer, for an unknown cause. So the zero of these shifts is unsure by about that much, and those from the blank were mostly more negative than the measured ones.", "threshold_shift_of_all_cells_V": {"mean": 0.137, "standard_error": 0.077, "cells": 126, "mean_from_the_stack_with_no_layer": 0.397}, "r2SCAN": {"vacuum_step_hafnia_less_silica_eV": -3.345, "slab_gap_eV": 3.025, "highest_filled_state_shares": {"O": 0.96, "Si": 0.04, "Hf": 0.0, "Al": 0.0, "Zr": 0.0}, "lowest_empty_state_shares": {"O": 0.4, "Si": 0.0, "Hf": 0.6, "Al": 0.0, "Zr": 0.0}, "threshold_shift_V": 1.342, "largest_force_left_eV_per_angstrom": 0.105, "dopants": {"Al": {"effective_coordination_number": 4.27, "oxygen_bond_angstrom": 1.812, "share_of_its_oxygens_on_Si": 0.62, "share_of_its_oxygens_on_Hf": 0.5}, "Zr": {"effective_coordination_number": 4.77, "oxygen_bond_angstrom": 2.045, "share_of_its_oxygens_on_Si": 0.6, "share_of_its_oxygens_on_Hf": 0.4}}, "Si_O_Si_bridges": 38, "oxygens_on_one_Si": 20, "O_O_bonds": 0}, "structure_from_the_learned_potentials": {"cell_angstrom": [10.5, 10.5, 29.0], "elements": "O O Si O Si Si Si O O O O Si O O O O O O O Si O Si O Si O Si Si O O Si O Si O O O O O Si O O Si O Si Si O O Si O O O O Si Si O O O Si O Si O O O O O O O O Si O Si Si O Hf O O Hf O Hf O O Hf O Hf O O O O O Hf Hf O O Hf O O O O Hf O O Hf O O O O O O O Hf Hf O O O O Hf O Hf O Hf Hf O O Hf Hf Hf O O Hf O O Hf O Hf O O O O Hf O Hf O O O O Al Al O Al Zr O O O O O O Al Zr Al O O O Al O O O", "tags": "011100011011011010010101011011011011110001000101111110110001100010011101221111111222212112211211212112111122122121222221122211212222211122112121111111111111111111111", "positions_angstrom": [[1.367, 3.552, 9.071], [2.072, 5.352, 11.052], [6.615, 5.175, 9.651], [6.57, 4.121, 10.936], [2.68, 0.043, 7.276], [1.785, 3.06, 7.574], [7.221, 2.867, 5.959], [2.811, 8.554, 15.197], [3.983, 6.402, 12.602], [1.906, 1.447, 7.507], [6.77, 10.024, 11.526], [1.568, 7.474, 15.319], [5.672, 4.278, 8.663], [1.296, 10.424, 16.447], [1.373, 6.762, 13.863], [3.459, 10.0, 8.622], [5.66, 1.835, 11.593], [0.466, 3.497, 6.649], [2.461, 7.602, 8.601], [0.458, 3.746, 12.816], [6.526, 1.433, 5.558], [9.328, 7.8, 16.711], [8.234, 2.994, 7.312], [7.914, 9.626, 10.493], [9.153, 5.465, 6.582], [4.937, 7.138, 11.529], [8.978, 1.577, 14.124], [6.089, 9.77, 6.792], [9.319, 10.372, 10.95], [6.346, 0.712, 12.513], [8.081, 5.749, 8.9], [10.132, 8.935, 10.706], [1.17, 2.99, 11.568], [5.876, 3.805, 6.172], [10.168, 1.689, 17.991], [3.644, 1.939, 15.569], [5.674, 6.32, 10.315], [2.139, 3.833, 10.535], [10.291, 7.312, 7.895], [7.688, 7.738, 7.37], [4.943, 3.433, 7.483], [8.682, 2.008, 15.689], [8.811, 6.591, 7.702], [9.366, 3.856, 6.429], [3.839, 0.305, 6.128], [3.995, 8.254, 10.748], [5.399, 0.698, 6.524], [3.763, 3.421, 10.714], [0.339, 8.095, 11.856], [8.579, 7.183, 13.512], [10.296, 5.17, 12.52], [6.99, 7.245, 13.755], [5.582, 4.449, 14.495], [5.242, 8.067, 8.582], [6.183, 7.659, 12.41], [5.226, 0.185, 13.534], [3.756, 8.474, 9.153], [8.5, 3.417, 5.04], [6.584, 8.789, 7.959], [4.953, 3.869, 13.095], [6.612, 8.338, 14.873], [1.533, 9.385, 6.979], [3.312, 3.668, 7.272], [7.314, 9.8, 9.008], [7.65, 1.25, 13.313], [0.505, 9.265, 9.372], [5.182, 1.82, 7.715], [0.906, 0.611, 15.023], [0.881, 2.208, 15.475], [5.212, 3.377, 11.541], [1.046, 8.33, 8.158], [8.666, 8.154, 10.43], [8.41, 9.632, 22.426], [4.912, 0.568, 23.953], [6.426, 3.957, 17.995], [1.394, 0.25, 18.437], [3.231, 1.208, 18.316], [4.883, 5.354, 17.789], [8.531, 6.899, 20.022], [4.869, 9.085, 20.181], [10.107, 2.815, 19.828], [10.158, 5.5, 22.144], [1.406, 4.381, 22.43], [3.16, 0.244, 22.141], [3.158, 5.491, 22.135], [3.053, 9.074, 18.235], [10.16, 0.249, 22.133], [10.076, 7.02, 17.972], [1.542, 5.361, 18.438], [6.66, 6.967, 23.526], [1.408, 0.566, 23.954], [2.209, 6.742, 16.671], [4.854, 10.485, 18.49], [1.405, 3.008, 23.904], [4.721, 9.782, 16.534], [8.709, 3.907, 17.132], [4.905, 3.01, 23.908], [8.322, 5.406, 18.497], [3.158, 2.966, 21.948], [8.508, 9.213, 16.76], [6.603, 2.776, 19.757], [8.407, 5.82, 23.96], [6.83, 1.409, 17.808], [1.268, 6.868, 19.917], [1.487, 9.417, 20.289], [1.763, 4.177, 20.197], [10.158, 8.223, 21.947], [6.659, 8.221, 21.943], [6.783, 7.963, 19.913], [10.16, 6.97, 23.532], [4.909, 5.818, 23.949], [6.344, 6.27, 18.994], [10.16, 2.973, 21.946], [8.153, 4.137, 20.229], [3.16, 6.965, 23.523], [3.159, 8.217, 21.939], [10.161, 1.716, 23.528], [6.661, 0.248, 22.136], [6.66, 1.714, 23.531], [3.242, 2.768, 19.768], [8.41, 1.608, 19.896], [8.41, 0.566, 23.954], [1.409, 9.631, 22.425], [3.16, 1.714, 23.532], [10.171, 8.083, 19.841], [4.899, 3.99, 20.244], [8.409, 8.262, 23.9], [2.981, 7.964, 19.93], [4.908, 8.259, 23.897], [8.411, 3.008, 23.902], [4.909, 4.377, 22.429], [6.66, 5.496, 22.138], [8.41, 4.383, 22.431], [5.107, 7.213, 16.904], [6.612, 9.195, 18.268], [8.31, 9.429, 20.224], [1.411, 8.26, 23.898], [4.91, 9.631, 22.425], [5.093, 1.418, 19.939], [8.398, 0.103, 18.436], [1.411, 5.819, 23.955], [3.224, 3.993, 17.949], [6.654, 2.969, 21.951], [10.197, 4.659, 19.027], [10.115, 2.906, 16.589], [2.404, 5.746, 12.722], [4.356, 4.781, 15.627], [7.297, 2.856, 16.631], [3.818, 0.108, 14.824], [10.199, 9.635, 18.572], [1.864, 4.193, 13.749], [3.532, 6.314, 18.97], [9.971, 0.301, 14.331], [0.004, 7.877, 15.592], [2.055, 0.347, 13.945], [3.652, 8.201, 16.73], [2.59, 3.553, 15.683], [6.661, 8.222, 16.581], [9.813, 2.802, 13.451], [6.455, 5.769, 14.253], [1.338, 1.692, 19.929], [10.149, 6.861, 12.898], [6.409, 3.304, 15.238], [0.929, 4.203, 16.812], [7.947, 6.845, 16.818]]}, "structure_after_r2SCAN": {"cell_angstrom": [10.5, 10.5, 29.0], "elements": "O O Si O Si Si Si O O O O Si O O O O O O O Si O Si O Si O Si Si O O Si O Si O O O O O Si O O Si O Si Si O O Si O O O O Si Si O O O Si O Si O O O O O O O O Si O Si Si O Hf O O Hf O Hf O O Hf O Hf O O O O O Hf Hf O O Hf O O O O Hf O O Hf O O O O O O O Hf Hf O O O O Hf O Hf O Hf Hf O O Hf Hf Hf O O Hf O O Hf O Hf O O O O Hf O Hf O O O O Al Al O Al Zr O O O O O O Al Zr Al O O O Al O O O", "tags": "011100011011011010010101011011011011110001000101111110110001100010011101221111111222212112211211212112111122122121222221122211212222211122112121111111111111111111111", "positions_angstrom": [[1.367, 3.552, 9.071], [2.108, 5.369, 10.988], [6.631, 5.18, 9.619], [6.613, 4.14, 10.91], [2.68, 0.043, 7.276], [1.785, 3.06, 7.574], [7.221, 2.867, 5.959], [2.846, 8.645, 15.022], [4.021, 6.445, 12.588], [1.906, 1.447, 7.507], [6.788, 10.037, 11.511], [1.618, 7.56, 15.17], [5.672, 4.278, 8.663], [1.351, 10.509, 16.273], [1.409, 6.781, 13.769], [3.459, 10.0, 8.622], [5.658, 1.858, 11.494], [0.466, 3.497, 6.649], [2.461, 7.602, 8.601], [0.471, 3.806, 12.712], [6.526, 1.433, 5.558], [9.363, 7.902, 16.519], [8.234, 2.994, 7.312], [7.927, 9.646, 10.476], [9.153, 5.465, 6.582], [4.962, 7.147, 11.474], [8.98, 1.65, 14.006], [6.089, 9.77, 6.792], [9.322, 10.412, 10.924], [6.356, 0.765, 12.426], [8.081, 5.749, 8.9], [10.142, 8.983, 10.702], [1.204, 3.004, 11.519], [5.876, 3.805, 6.172], [10.231, 1.797, 17.823], [3.663, 2.033, 15.464], [5.635, 6.294, 10.262], [2.172, 3.844, 10.484], [10.291, 7.312, 7.895], [7.688, 7.738, 7.37], [4.943, 3.433, 7.483], [8.702, 2.083, 15.577], [8.811, 6.591, 7.702], [9.366, 3.856, 6.429], [3.839, 0.305, 6.128], [4.004, 8.279, 10.751], [5.399, 0.698, 6.524], [3.785, 3.438, 10.641], [0.369, 8.176, 11.861], [8.635, 7.218, 13.506], [10.302, 5.223, 12.415], [7.035, 7.291, 13.651], [5.6, 4.518, 14.366], [5.242, 8.067, 8.582], [6.262, 7.654, 12.283], [5.253, 0.246, 13.463], [3.756, 8.474, 9.153], [8.5, 3.417, 5.04], [6.584, 8.789, 7.959], [4.949, 3.916, 12.996], [6.629, 8.424, 14.719], [1.533, 9.385, 6.979], [3.312, 3.668, 7.272], [7.314, 9.8, 9.008], [7.642, 1.34, 13.224], [0.505, 9.265, 9.372], [5.182, 1.82, 7.715], [0.921, 0.705, 14.863], [0.907, 2.293, 15.341], [5.232, 3.404, 11.45], [1.046, 8.33, 8.158], [8.687, 8.179, 10.455], [8.438, 9.724, 22.23], [4.94, 0.66, 23.757], [6.442, 4.062, 17.819], [1.422, 0.365, 18.262], [3.252, 1.309, 18.158], [4.904, 5.46, 17.628], [8.555, 7.022, 19.833], [4.901, 9.196, 20.0], [10.138, 2.932, 19.636], [10.186, 5.592, 21.948], [1.434, 4.473, 22.234], [3.188, 0.336, 21.945], [3.187, 5.584, 21.939], [3.089, 9.178, 18.052], [10.188, 0.342, 21.937], [10.1, 7.128, 17.79], [1.566, 5.468, 18.272], [6.688, 7.06, 23.33], [1.436, 0.658, 23.758], [2.263, 6.845, 16.53], [4.878, 10.597, 18.298], [1.434, 3.1, 23.708], [4.746, 9.888, 16.364], [8.738, 3.983, 17.011], [4.933, 3.102, 23.712], [8.348, 5.522, 18.323], [3.186, 3.058, 21.752], [8.545, 9.312, 16.581], [6.634, 2.875, 19.57], [8.435, 5.912, 23.764], [6.849, 1.519, 17.65], [1.297, 6.985, 19.724], [1.517, 9.522, 20.102], [1.773, 4.269, 20.028], [10.187, 8.315, 21.751], [6.687, 8.313, 21.747], [6.804, 8.076, 19.719], [10.188, 7.062, 23.336], [4.938, 5.911, 23.753], [6.374, 6.371, 18.832], [10.188, 3.066, 21.75], [8.178, 4.238, 20.055], [3.188, 7.057, 23.327], [3.188, 8.31, 21.743], [10.189, 1.808, 23.332], [6.689, 0.341, 21.94], [6.688, 1.806, 23.335], [3.268, 2.869, 19.581], [8.447, 1.715, 19.703], [8.439, 0.659, 23.758], [1.437, 9.724, 22.229], [3.188, 1.807, 23.336], [10.198, 8.187, 19.642], [4.927, 4.097, 20.063], [8.437, 8.354, 23.703], [3.012, 8.071, 19.735], [4.937, 8.352, 23.701], [8.44, 3.1, 23.706], [4.937, 4.469, 22.233], [6.688, 5.588, 21.942], [8.438, 4.476, 22.235], [5.142, 7.322, 16.758], [6.64, 9.3, 18.076], [8.329, 9.54, 20.031], [1.44, 8.352, 23.702], [4.939, 9.723, 22.229], [5.119, 1.525, 19.756], [8.431, 0.21, 18.24], [1.44, 5.911, 23.759], [3.241, 4.091, 17.79], [6.682, 3.062, 21.754], [10.221, 4.799, 18.888], [10.139, 3.005, 16.425], [2.443, 5.791, 12.633], [4.38, 4.872, 15.491], [7.315, 2.951, 16.48], [3.795, 0.214, 14.671], [10.224, 9.75, 18.391], [1.878, 4.255, 13.644], [3.564, 6.408, 18.822], [9.973, 0.376, 14.216], [0.07, 8.0, 15.446], [2.054, 0.467, 13.763], [3.695, 8.307, 16.551], [2.613, 3.642, 15.54], [6.693, 8.319, 16.414], [9.814, 2.878, 13.351], [6.497, 5.825, 14.164], [1.365, 1.799, 19.763], [10.173, 6.902, 12.822], [6.426, 3.368, 15.093], [0.936, 4.307, 16.659], [7.982, 6.945, 16.644]]}, "run_times": ["melt and quench of 2 cells with the learned potential PET-MAD, 64 runs (165 atoms): 2,112 to 6,407 s each on 4 vCPUs (AMD EPYC, Intel Xeon).", "r²SCAN relaxation, 128 runs (165 atoms): 99 to 1,020 s each on 16 vCPUs (AMD EPYC, Intel Xeon).", "HSE06 single point, 3 runs (165 atoms): 383 to 416 s each on 16 vCPUs (AMD EPYC)."]}